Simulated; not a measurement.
{"formula": "Cs3Cu2MnCl9", "space_group": "P-3m1", "property": "orbital make-up of the electronic states", "method": {"name": "r²SCAN+U+rVV10 (U = 3 eV on Cu and 1.7 eV on Mn), with Löwdin's projections of the states", "program": "our DFT code", "known_error": "In our tests on eleven compounds of Cr to Ni, VASP's U, which acts on other orbitals than our DFT code's, gave the d states 1 to 9 points more of the valence edge, in one made the lowest empty state another band's, and moved the d states' centre up by up to 0.4 eV and the anion's p down by up to 0.6 in the five where those were compared, while another choice of orbitals often changes a share by 10 to 60% of itself."}, "notes": ["Our DFT code projects the states on free atoms' orbitals, made orthogonal by Löwdin's method, and our own script averages over energy, so counts and shares are approximate.", "A shell's centre is the mean energy of the middle 80% of its filled states, over all its element's atoms, and its marks are the means around their 10% and 90% points. Its count includes its share of the bonds, so a formally empty shell has one too.", "Energies are from the Fermi level, and states are counted down to −12 eV, or −17 for Cs 5p and Cl 3p. A shell may have gaps between its marks, so its centre is a mean and needn't be a level. Weight in a distant band can pull a mark far out, and the centre too.", "The U lowers the filled states of the shell that it acts on and raises the empty ones, so these figures depend on its size.", "Densities of states are of both spins, and are converged to about 5%, except beside narrow peaks and in dips. Those at the Fermi level are averaged over about 0.1 eV, so beside a steep edge they take in its tail.", "The empty d shell of Cs isn't projected on, though those of Ca, Sr and Ba are. So the other atoms' figures take in part of that weight, and can read up to about a fifth higher than they would beside one of those three.", "The rest of the states lies in shells that aren't named, such as most elements' outer s, or in no orbital, as between the atoms. Most metals' empty p shells aren't projected on, so their neighbours' counts and shares take in part of that weight.", "These states are calculated without spin–orbit coupling, which would split Cs 5p.", "The remaining notes are on the crystal's structure and ground state.", "r²SCAN+U+rVV10 can choose the wrong magnetic order, or give one to a crystal that really has none."], "caution": "The crystal's structure or ground state is in some doubt; see the notes after the results.", "values": {"filled_shells": {"Cs 5p": {"electrons_per_atom": 6.0, "centre_eV": -6.3, "lower_mark_eV": -6.5, "upper_mark_eV": -5.2}, "Cu 3d": {"electrons_per_atom": 9.5, "centre_eV": -2.8, "lower_mark_eV": -4.0, "upper_mark_eV": -1.1}, "Mn 3d": {"electrons_per_atom": 5.1, "centre_eV": -3.53, "lower_mark_eV": -4.6, "upper_mark_eV": -1.5}, "Cl 3p": {"electrons_per_atom": 5.6, "centre_eV": -2.15, "lower_mark_eV": -4.4, "upper_mark_eV": -1.0}}, "states_at_the_fermi_level_per_eV_per_atom": 0.16, "mean_states_per_eV_per_atom_in_ranges_from_the_fermi_level": {"−1.5 to 0 eV": 0.98, "−0.3 to 0 eV": 0.18, "0 to 0.3 eV": 0.14, "0 to 1.5 eV": 0.089}, "shares_at_the_fermi_level_percent": {"Cl 3p": 52, "Cu 3d": 35, "Mn 3d": 9, "the rest": 4}, "states_at_the_fermi_level_per_eV_per_atom_of_its_element": {"Cu 3d": 0.43, "Mn 3d": 0.23, "Cl 3p": 0.14}}, "structure": {"cell": {"a": 7.004, "c": 8.58}, "sites": [["Cs", "1a", 0, 0, 0], ["Cs", "2d", "1/3", "2/3", 0.3306], ["Cu", "2d", "1/3", "2/3", 0.8409], ["Mn", "1b", 0, 0, 0.5], ["Cl", "3e", 0.5, 0, 0], ["Cl", "6i", 0.1674, 0.8326, 0.6669]], "relaxed_in": "r²SCAN+U+rVV10 (U = 3 eV on Cu and 1.7 eV on Mn)", "starting_structure": "a calculated one from the Alexandria database"}, "ground_state": {"method": "r²SCAN+U+rVV10", "program": "our DFT code", "energy_above_hull_meV_per_atom": 41, "magnetic_order": "ferrimagnetic"}, "notes_on_the_results": {"notes": ["Within 1.5 eV of the Fermi level the density of states, per eV and atom and averaged over about 0.1 eV, is highest (2.50) at the lower end of that range. Within 1.5 eV of the Fermi level it is lowest (0.000) at the upper end of that range.", "The remaining notes are on the crystal's structure and ground state.", "The crystal's relaxation moved far from the starting structure.", "The electrons with a U may settle in several states, and this is the lowest that a search found in this cell.", "The ground state's Fermi level lies about 1.0 eV below a gap of about 2.3 eV, with 2 holes between them for every 15 atoms.", "The crystal comes out as a metal with its U, which suits insulators: a U favours moments, and an order of charges or orbitals that would open a gap can be missed."]}, "run_times": {"this_property": ["Our DFT code, r²SCAN+U+rVV10 single point with density of states (15 atoms, 144 k-points, 968-point k-mesh for the density of states, spin-polarised): 91 s on 16 vCPUs (Intel Xeon)."]}}